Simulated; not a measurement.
{"formula": "Y2HfS5", "space_group": "Pnma", "property": "band gap", "method": {"name": "HSE06, without phonons or spin–orbit coupling, but for the values that name the coupling", "program": "dft", "known_error": "In our tests on 150 semiconductors to which it gave 1 to 4 eV, HSE06 missed the measured gap by 0.3 eV on average, and was up to about 1 eV too narrow in ionic ones."}, "notes": ["The change that spin–orbit coupling makes to the gap is from HSE06 made self-consistent with it."], "values": {"band_gap_eV": 2.05, "gap_type": "direct", "valence_top_at": "Γ", "conduction_bottom_at": "Γ", "least_direct_gap_eV": 2.05, "band_gap_with_spin_orbit_eV": 2.02, "least_direct_gap_with_spin_orbit_eV": 2.02}, "structure": {"cell": {"a": 11.546, "b": 7.736, "c": 7.257}, "sites": [["Y", "8d", 0.1788, 0.0026, 0.0217], ["Hf", "4c", 0.4946, 0.25, 0.0749], ["S", "4c", 0.2069, 0.25, 0.3109], ["S", "4c", 0.3192, 0.25, 0.8326], ["S", "4c", 0.4965, 0.25, 0.4466], ["S", "8d", 0.0933, 0.0357, 0.6602]], "relaxed_in": "r²SCAN", "starting_structure": "a measured one from the Crystallography Open Database"}, "ground_state": {"method": "r²SCAN", "program": "dft", "energy_above_hull_meV_per_atom": 12, "band_gap_eV": 1.55, "band_gap_with_spin_orbit_eV": 1.53, "magnetic_order": "none"}, "run_times": {"this_property": ["HSE06 single point with band energies (32 atoms, 18 k-points, bands at 3 k-points): 44 s on 32 vCPUs (AMD EPYC).", "HSE06 single point (32 atoms, 8 k-points): 24 s on 16 vCPUs (AMD EPYC).", "HSE06+SOC single point (32 atoms, 8 k-points): 2.1 min on 32 vCPUs (AMD EPYC).", "Together these used 99 vCPU-minutes."]}}